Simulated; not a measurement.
{"property": "hyperfine couplings of a paramagnetic defect, as ESR and ENDOR would see them", "host": "rutile SnO₂", "formula": "SnO2", "defect": "Ga on a site of Sn next to Nb on a site of Sn", "symbol": "Ga_Sn–Nb_Sn", "charge": 1, "spin_S": "1/2", "method": "Every coupling is calculated by DFT, and not measured, in the plane-wave PAW program VASP 6.6.1 (a patched build), with the tensors as in Szász, Hornos, Marsman and Gali (Phys. Rev. B 88, 075202). Each is under its method's name: the screened hybrid HSE06; DD-PBE0, an unscreened hybrid with a share of 1/ε∞ = 0.243 of exact exchange (with ε∞ from r²SCAN in our DFT code); the meta-GGA r²SCAN; or the GGA PBEsol. With less exact exchange a trapped carrier tends to spread further. The cell has 120 sites, on r²SCAN's lattice from our DFT code, with the Γ point alone, a cutoff of 405 eV and the PAW files Ga_d_GW, Nb_sv, O and Sn_d_GW. The starting structure and the spin came from an earlier search over sites, shapes and spins, in r²SCAN and HSE06 in our DFT code. HSE06 relaxed it at that spin, aiming at forces under 0.05 eV/Å. Each method was then made self-consistent at that one structure and spin, from HSE06's orbitals. The contact term includes VASP's perturbative term for the core's polarisation at Nb and O, which VASP finds with a GGA's potential in every method. It leaves out the frozen core's polarisation at Ga and Sn. The calculation is scalar-relativistic, with no spin–orbit coupling, and so has no g shift and no orbital term. It has no vibrations either. Nuclear spins, moments and abundances are from EasySpin's table, after Stone (IAEA INDC(NDS)-0658 and 0650).", "lab_check": "For nuclei other than transition-metal guests' own, the method passed its check against 73 measured couplings of 45 centres: HSE06's median error in a coupling's size was 7%, with 65 within 30%. DD-PBE0's was 7%, r²SCAN's 10% and PBEsol's 19%. HSE06's median error in 16 measured quadrupole couplings' sizes was 8%, and 58 of 71 centres had the point group of their source's model. Signs weren't checked, and many of the measured values were read from abstracts or from others' tables. Another 8 measured centres have no finished calculation.", "known_error": "In tests in HSE06 on a few centres, the largest coupling of the atom with the most spin changed by up to 7% in a cell twice as large (5 centres, in SiC, AlN, Si₃N₄ and HfO₂), by up to 3% with a higher cutoff and finer grids (9 centres), and by under 1% when relaxed further (10). In the first two of those tests, weaker couplings changed by up to 11% and 6%. All of those were at the Γ point. For five more centres in smaller cells of InGaZnO₄, In₂O₃ and ZnO, three of them at a mean-value point, the higher cutoff and finer grids changed none by over 4%. In narrower gaps the spin reaches further, and the errors are larger: for Se⁺ in Si, in PBEsol, 512 sites on a mesh changed the nearest Si's coupling by about 20%, and a weaker one by over a factor of two. Each PAW file was tested on a few small radicals or free ions, against all-electron X2C in PySCF in the same functional, with the coupling's operator by our own code. Each isotope below has VASP's error in a for the worst test with s-like spin, and for the worst with pure p or d spin, whose a comes from polarisation alone, where there was such a test. Those errors are percentages of the all-electron HSE06 value, and a positive one lies on the side away from zero. With p or d spin, much of r²SCAN's and PBEsol's difference from HSE06 in a is this error in the core's treatment, so b and the atoms' spins compare the functionals more fairly. The field gradients weren't tested in that way. Quadrupole couplings of B, Zn, Ga, Ge and In may be somewhat off. Searching 61 defects again, with three times the random moves, found a lower state at 7 of their 183 stable charges (4%).", "definitions": "Couplings are for H = S·A·I, with the state's whole spin S, and include the sign of the isotope's magnetic moment. The isotropic part a is the contact term. The axial part b is half of the dipolar principal value of largest size, so an axial tensor has a + 2b along its axis and a − b across it. At g = 2, 28.0 MHz splits a line by 1 mT. Vzz is the electric field gradient's principal value of largest size, and η is |Vxx − Vyy|/|Vzz|. In the methods other than HSE06, b and Vzz are from the principal values whose axes lie nearest to HSE06's. An atom's spin is the net spin, in electrons, of all the space that is nearer to it than to any other atom, so a vacancy's is shared among its neighbours. The parts by angular momentum are those within its PAW sphere, which misses much of a diffuse orbital and can take in some of a neighbour's. Places are in Å from the defect's middle. They and the axes are in the Cartesian frame of the primitive cell below. A small v is a vacancy.", "structure_in_HSE06": {"in_words": "One Ga lies on a 6-fold site of Sn, with 6 O at 1.91 to 2.37 Å. One Nb lies on a 6-fold site of Sn, with 6 O at 1.86 to 2.09 Å. Those two atoms are 3.13 Å apart.", "atoms_as_element_x_y_z_spin": ["Ga 0.10 -0.10 1.56 -0.01", "Nb -0.10 0.10 -1.56 0.00", "O -1.01 1.01 -0.21 0.00", "O 0.85 -0.85 3.15 0.00", "O 0.84 -0.84 -0.09 0.00", "O -1.46 -1.30 1.55 0.03", "O 1.28 1.47 1.55 0.03", "O 1.35 1.50 -1.65 0.00", "O -1.48 -1.35 -1.65 0.00", "O -0.98 0.98 -3.16 0.00", "O 0.83 -0.83 -3.18 0.00", "O -0.99 0.99 3.09 0.90"]}, "spin_on_all_atoms_by_element": {"HSE06": {"Ga": -0.01, "Nb": 0.0, "O": 1.02, "Sn": -0.01}, "DD-PBE0": {"Ga": -0.01, "Nb": 0.0, "O": 1.02, "Sn": -0.01}, "r²SCAN": {"Ga": -0.01, "Nb": 0.0, "O": 1.03, "Sn": -0.02}, "PBEsol": {"Ga": -0.01, "Nb": 0.0, "O": 1.03, "Sn": -0.03}}, "isotopes": {"⁶⁹Ga": {"I": "3/2", "γ/2π_MHz/T": 10.248, "Q_barn": 0.171, "natural_abundance_percent": 60.108, "tests_on_radicals": {"with s-like spin": {"all_electron_a_in_HSE06_MHz": 1783, "VASP's_error_percent": {"HSE06": -1, "r²SCAN": -3, "PBEsol": 0}}, "with pure p spin": {"all_electron_a_in_HSE06_MHz": -310, "VASP's_error_percent": {"HSE06": 22, "r²SCAN": 31, "PBEsol": 5}}, "VASP's_error_in_b_in_HSE06_percent": -2}}, "⁹³Nb": {"I": "9/2", "γ/2π_MHz/T": 10.452, "Q_barn": -0.32, "natural_abundance_percent": 100.0, "tests_on_radicals": {"with pure d spin": {"all_electron_a_in_HSE06_MHz": -672, "VASP's_error_percent": {"HSE06": -18, "r²SCAN": -32, "PBEsol": -20}}}}, "¹⁷O": {"I": "5/2", "γ/2π_MHz/T": -5.774, "Q_barn": -0.0256, "natural_abundance_percent": 0.038, "tests_on_radicals": {"with s-like spin": {"all_electron_a_in_HSE06_MHz": -275, "VASP's_error_percent": {"HSE06": 3, "r²SCAN": 15, "PBEsol": 6}}, "with pure p spin": {"all_electron_a_in_HSE06_MHz": -58.8, "VASP's_error_percent": {"HSE06": 5, "r²SCAN": 69, "PBEsol": 19}}, "VASP's_error_in_b_in_HSE06_percent": 2}}, "¹¹⁹Sn": {"I": "1/2", "γ/2π_MHz/T": -15.966, "natural_abundance_percent": 8.59, "tests_on_radicals": {"with s-like spin": {"all_electron_a_in_HSE06_MHz": -4108, "VASP's_error_percent": {"HSE06": -2, "r²SCAN": -3, "PBEsol": 4}}, "with pure p spin": {"all_electron_a_in_HSE06_MHz": -1134, "VASP's_error_percent": {"HSE06": -9, "r²SCAN": -22, "PBEsol": 8}}, "VASP's_error_in_b_in_HSE06_percent": 0}}}, "about_the_shells": "No symmetry was imposed on the runs. The approximate point group has those of the crystal's operations that keep the nearby atoms within 0.07 Å (0.2 Å in a flexible network, if its bonds match), and the main spins and their couplings within 15%, in HSE06 or on a mesh if one was run. Spins and tensors are averaged over it, since the supercell and its k-point often have less symmetry than the defect. Where they split like nuclei by more than that, the group found is too low. A shell is the nuclei of one element that lie about as far from the defect's middle and whose principal values match within about 5% of the largest, by symmetry or by chance. Its values are their mean, and its place, neighbours and axis are those of one of them. Only the defect's own atoms, those with the most spin and the most strongly coupled are given, and none that lies nearly as close to the defect's image in the next cell. The values are for one frozen structure, whose spin can be gathered on fewer atoms than ESR finds. A real centre that hops or tunnels between like distortions shows their average, and one on another of the host's sites may differ.", "approximate_point_group": "Cs", "shells": [{"nucleus": "⁶⁹Ga", "count": 1, "role": "the defect's own", "place_Å": "0.10 -0.10 1.56", "from_the_nearest_atom_with_the_most_spin_Å": 2.17, "neighbours": "5 O at 1.91 to 2.17 Å", "spin_on_each_atom": {"HSE06": -0.007, "DD-PBE0": -0.007, "r²SCAN": -0.008, "PBEsol": -0.006}, "spin_in_its_sphere_in_HSE06": {"s": -0.002, "p": -0.004, "d": -0.002}, "isotropic_a_MHz": {"HSE06": -34.0, "DD-PBE0": -33.9, "r²SCAN": -39.6, "PBEsol": -40.5}, "axial_b_MHz": {"HSE06": 0.85, "DD-PBE0": 0.85, "r²SCAN": 0.89, "PBEsol": 0.58}, "principal_values_in_HSE06_MHz": [-35.7, -34.0, -32.3], "quadrupole_coupling_eQVzz/h_MHz": {"HSE06": 27.6, "DD-PBE0": 27.6, "r²SCAN": 25.3, "PBEsol": 22.9}, "η_in_HSE06": 0.44}, {"nucleus": "⁹³Nb", "count": 1, "role": "the defect's own", "place_Å": "-0.10 0.10 -1.56", "from_the_nearest_atom_with_the_most_spin_Å": 4.81, "neighbours": "6 O at 1.86 to 2.09 Å", "spin_on_each_atom": {"HSE06": 0.0, "DD-PBE0": 0.0, "r²SCAN": -0.001, "PBEsol": -0.001}, "isotropic_a_MHz": {"HSE06": 0.04, "DD-PBE0": -0.31, "r²SCAN": -0.75, "PBEsol": -0.16}, "core's_part_of_a_in_HSE06_MHz": 0.02, "axial_b_MHz": {"HSE06": 0.16, "DD-PBE0": 0.15, "r²SCAN": 0.13, "PBEsol": 0.08}, "principal_values_in_HSE06_MHz": [0.35, -0.15, -0.08], "axis_of_b_in_HSE06": "-0.14 0.14 0.98", "quadrupole_coupling_eQVzz/h_MHz": {"HSE06": 49.7, "DD-PBE0": 49.7, "r²SCAN": 48.8, "PBEsol": 47.4}, "η_in_HSE06": 0.69}, {"nucleus": "¹⁷O", "count": 1, "role": "the one with the most spin in HSE06", "place_Å": "-0.99 0.99 3.09", "neighbours": "1 Ga at 2.17 Å and 2 Sn at 2.19 to 2.21 Å", "spin_on_each_atom": {"HSE06": 0.904, "DD-PBE0": 0.902, "r²SCAN": 0.727, "PBEsol": 0.469}, "spin_in_its_sphere_in_HSE06": {"s": 0.013, "p": 0.719}, "isotropic_a_MHz": {"HSE06": -52.9, "DD-PBE0": -52.4, "r²SCAN": -86.6, "PBEsol": -17.4}, "core's_part_of_a_in_HSE06_MHz": 114, "axial_b_MHz": {"HSE06": -132, "DD-PBE0": -132, "r²SCAN": -108, "PBEsol": -66.8}, "principal_values_in_HSE06_MHz": [-317, 79.4, 78.7], "axis_of_b_in_HSE06": "0.71 0.71 0.00", "quadrupole_coupling_eQVzz/h_MHz": {"HSE06": -13.3, "DD-PBE0": -13.3, "r²SCAN": -9.41, "PBEsol": -2.97}, "η_in_HSE06": 0.17}, {"nucleus": "¹¹⁹Sn", "count": 2, "place_Å": "0.00 0.00 4.80", "from_the_nearest_atom_with_the_most_spin_Å": 2.21, "neighbours": "6 O at 2.02 to 2.21 Å", "spin_on_each_atom": {"HSE06": -0.006, "DD-PBE0": -0.006, "r²SCAN": -0.007, "PBEsol": -0.005}, "spin_in_its_sphere_in_HSE06": {"s": -0.003, "p": -0.006, "d": -0.003, "f": 0.001}, "isotropic_a_MHz": {"HSE06": 104, "DD-PBE0": 104, "r²SCAN": 117, "PBEsol": 132}, "axial_b_MHz": {"HSE06": 5.41, "DD-PBE0": 5.34, "r²SCAN": 5.17, "PBEsol": 3.52}, "principal_values_in_HSE06_MHz": [115, 101, 96.4], "axis_of_b_in_HSE06": "0.54 -0.54 0.65"}, {"nucleus": "¹¹⁹Sn", "count": 2, "place_Å": "2.26 2.43 -0.03", "from_the_nearest_atom_with_the_most_spin_Å": 4.72, "neighbours": "6 O at 2.05 to 2.09 Å", "spin_on_each_atom": {"HSE06": 0.0, "DD-PBE0": 0.0, "r²SCAN": 0.0, "PBEsol": -0.001}, "spin_in_its_sphere_in_HSE06": {"d": 0.001}, "isotropic_a_MHz": {"HSE06": 19.6, "DD-PBE0": 19.3, "r²SCAN": 37.6, "PBEsol": 34.2}, "axial_b_MHz": {"HSE06": -1.1, "DD-PBE0": -1.11, "r²SCAN": -0.71, "PBEsol": -0.35}, "principal_values_in_HSE06_MHz": [20.7, 20.6, 17.4], "axis_of_b_in_HSE06": "-0.52 -0.50 0.69"}, {"nucleus": "¹¹⁹Sn", "count": 1, "place_Å": "2.31 -2.32 3.16", "from_the_nearest_atom_with_the_most_spin_Å": 4.67, "neighbours": "6 O at 2.06 to 2.07 Å", "spin_on_each_atom": {"HSE06": 0.0, "DD-PBE0": 0.0, "r²SCAN": -0.001, "PBEsol": -0.001}, "isotropic_a_MHz": {"HSE06": 13.0, "DD-PBE0": 12.9, "r²SCAN": 20.7, "PBEsol": 27.8}, "axial_b_MHz": {"HSE06": 0.37, "DD-PBE0": 0.37, "r²SCAN": 0.46, "PBEsol": 0.41}, "principal_values_in_HSE06_MHz": [13.8, 12.7, 12.6], "axis_of_b_in_HSE06": "-0.71 0.71 -0.01"}, {"nucleus": "¹¹⁹Sn", "count": 2, "place_Å": "2.29 2.47 6.35", "from_the_nearest_atom_with_the_most_spin_Å": 4.85, "neighbours": "6 O at 2.05 to 2.09 Å", "spin_on_each_atom": {"HSE06": 0.0, "DD-PBE0": 0.0, "r²SCAN": 0.0, "PBEsol": -0.001}, "isotropic_a_MHz": {"HSE06": 12.6, "DD-PBE0": 12.4, "r²SCAN": 21.1, "PBEsol": 21.5}, "axial_b_MHz": {"HSE06": -0.64, "DD-PBE0": -0.65, "r²SCAN": -0.4, "PBEsol": -0.17}, "principal_values_in_HSE06_MHz": [13.3, 13.2, 11.3], "axis_of_b_in_HSE06": "0.59 0.44 0.68"}, {"nucleus": "¹⁷O", "count": 2, "place_Å": "1.28 1.47 1.55", "from_the_nearest_atom_with_the_most_spin_Å": 2.78, "neighbours": "1 Ga at 1.96 Å and 2 Sn at 2.09 to 2.10 Å", "spin_on_each_atom": {"HSE06": 0.025, "DD-PBE0": 0.025, "r²SCAN": 0.047, "PBEsol": 0.051}, "spin_in_its_sphere_in_HSE06": {"s": 0.001, "p": 0.023}, "isotropic_a_MHz": {"HSE06": -3.47, "DD-PBE0": -3.39, "r²SCAN": -5.77, "PBEsol": -1.68}, "core's_part_of_a_in_HSE06_MHz": 3.81, "axial_b_MHz": {"HSE06": -4.87, "DD-PBE0": -4.92, "r²SCAN": -8.12, "PBEsol": -8.07}, "principal_values_in_HSE06_MHz": [-13.2, 1.48, 1.32], "axis_of_b_in_HSE06": "0.87 -0.17 -0.47", "quadrupole_coupling_eQVzz/h_MHz": {"HSE06": 6.76, "DD-PBE0": 6.74, "r²SCAN": 6.06, "PBEsol": 5.99}, "η_in_HSE06": 0.23}], "agreement_between_methods": {"about": "Each is against HSE06. The overlap is 1 − Σ|s − s′|/Σ(|s| + |s′|) over all atoms, and is 1 where their spins are the same. The counts and the mean are over the shells above that have a principal value of 5 MHz or more in HSE06, and the mean is of the changes' sizes, in the principal value whose axis lies nearest to that of HSE06's largest. DD-PBE0 has nearly HSE06's share of exact exchange in this host, so their agreement is little test.", "DD-PBE0": {"overlap_of_the_atoms'_spins": 1.0, "shells_with_the_same_sign_of_a": "7 of 7", "same_strongest_shell": true, "mean_change_in_the_largest_principal_value_percent": 1}, "r²SCAN": {"overlap_of_the_atoms'_spins": 0.82, "shells_with_the_same_sign_of_a": "7 of 7", "same_strongest_shell": true, "mean_change_in_the_largest_principal_value_percent": 44}, "PBEsol": {"overlap_of_the_atoms'_spins": 0.58, "shells_with_the_same_sign_of_a": "7 of 7", "same_strongest_shell": true, "mean_change_in_the_largest_principal_value_percent": 52}}, "host_crystal": {"space_group": "P4_2/mnm", "primitive_cell_Å": ["0.0000 0.0000 3.2007", "4.7596 0.0000 0.0000", "0.0000 4.7596 0.0000"], "supercell_matrix": [[-2, 2, -1], [2, -1, -2], [-2, -2, 1]], "nearest_image_Å": 12.4}, "run_times": ["a rough start in PBEsol or PBEsol+U, an HSE06 relaxation, and the couplings in HSE06 and then in the three other methods, in VASP (120 atoms): 6,011 s on 16 vCPUs (AMD EPYC)."]}